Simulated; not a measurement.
{"formula": "CaScTe2", "space_group": "R-3m", "property": "electric field gradients and quadrupole couplings", "method": {"name": "r²SCAN+rVV10", "program": "dft", "known_error": "In our tests on 74 crystals, 83 quadrupole couplings of various elements lay typically 10% from the measured ones, and within 25% four times in five, though small ones can be far off."}, "notes": ["The gradients are for atoms at rest. Vzz is the tensor's principal value of largest size. A coupling is the size of eQVzz/h, for the isotope's tabulated quadrupole moment Q (Stone, IAEA, INDC(NDS)-0833, 2021).", "Spin–orbit coupling is left out, which can move the gradients at and beside Te. In our tests it moved some heavy elements' by next to nothing, and Bi's in Bi₂Se₃ by over half."], "caution": "Some of these results are doubtful; see the notes after them.", "values": {"sites": {"Ca": {"Vzz_1e21_V_per_m2": -0.09, "asymmetry": 0.0, "isotope": "43Ca", "quadrupole_coupling_size_MHz": 0.084, "highest_NQR_line_MHz": 0.018}, "Sc": {"Vzz_1e21_V_per_m2": -0.37, "asymmetry": 0.0, "Vzz_axis": "along c", "isotope": "45Sc", "quadrupole_coupling_size_MHz": 1.95, "highest_NQR_line_MHz": 0.419}, "Te": {"Vzz_1e21_V_per_m2": -0.03}}}, "structure": {"cell": {"a": 4.263, "c": 21.383}, "sites": [["Ca", "3a", 0, 0, 0], ["Sc", "3b", 0, 0, 0.5], ["Te", "6c", 0, 0, 0.2442]], "relaxed_in": "r²SCAN+rVV10", "starting_structure": "a calculated one from the Alexandria database"}, "ground_state": {"method": "r²SCAN+rVV10", "program": "dft", "energy_above_hull_meV_per_atom": 64, "magnetic_order": "none"}, "notes_on_the_results": {"notes": ["At Ca and Te, a coarser mesh of k-points may change the gradient by up to a quarter, or by 0.04 × 10²¹ V/m² where it is small.", "At Te the asymmetry comes out as 0.00. Only Vzz is given as a value, and it shows only that the gradient is near zero, since in a metal so small a one may be mostly the k-mesh's noise."]}, "run_times": {"this_property": ["r²SCAN+rVV10 single point with electric field gradients, 2 runs (4 atoms): 9 s (4,000 k-points) and 18 s (8,788 k-points) on 16 vCPUs (AMD EPYC)."]}}